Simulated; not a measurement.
{"formula": "NaNbO3", "space_group": "Pmc2_1", "property": "spontaneous polarisation and its reversal", "method": {"name": "r²SCAN, by the Berry phase along a path from a relaxed non-polar structure, at 0 K", "program": "The DFT code, with our own scripts for that structure, the path, the branch and the barrier", "known_error": "In our tests on 22 ferroelectric phases, the polarisation at 0 K was typically 28% from the one measured at finite temperature and usually too high, by half or more in all five with barriers under 5 meV per atom. At worst it was 6.6 times the measured one in SrBi₂Ta₂O₉ and 3.5 times in Sn₂P₂S₆, or 1.9 and 2.3 times other published values, which we took up only after seeing those misses. No measurement tests the barrier or the field."}, "notes": ["The polarisation is the change from the reference, a non-polar structure halfway to the reversed crystal, on the one branch that the Berry phase follows over 6 points of a path from there to the crystal, which are interpolated and not relaxed. It is the charge that this route carries, and one that moves other atoms, or turns whole molecules, can give another size or the opposite sign.", "The reference was relaxed with its symmetry held, and is given with its own axes, origin and order of sites.", "The shifts of the crystal's sites run from the reference to the crystal, and are measured from the mean of the O atoms.", "The reference is the top of the path. Another route could be easier.", "The ideal field comes from the path's steepest slope of the energy against the polarisation, with the whole crystal turning over at once. Real crystals switch at far lower fields, by moving the walls between domains, if they don't break down first.", "Of three far references that were found, DFT was given only the one that a learned potential, PET-OMat, chose after relaxing each itself. No value here is the potential's.", "References were sought only in the crystal's primitive cell. An antipolar order that needs a larger cell wasn't tried, and could lie far lower, even below the crystal.", "The remaining notes are on the crystal's structure and ground state.", "The gap in r²SCAN is typically 20 to 30% too narrow, by our tests."], "caution": "Some of these results are doubtful; see the notes after them.", "values": {"spontaneous_polarisation_μC_per_cm2": 47.5, "switching_barrier_upper_bound_meV_per_atom": 5.5, "polar_well_depth_upper_bound_meV_per_atom": 5.5, "ideal_switching_field_upper_bound_MV_per_cm": 2.4, "its_components_along_the_axes_μC_per_cm2": {"c": 47.5}, "quanta_between_branches_μC_per_cm2": {"c": 37.6}, "shifts_along_the_polarisation_Å": {"Na1": 0.26, "Na2": 0.15, "Nb": 0.19, "O1": -0.04, "O2": -0.01, "O3": 0.01, "O4": 0.02}, "reference_band_gap_eV": 2.51, "reference_energy_above_the_crystal_meV_per_atom": 5.5, "reference_structure": {"space_group": "Pnma", "cell": {"a": 5.525, "b": 7.773, "c": 5.454}, "sites": [["Na", "4c", 0.0278, 0.25, 0.495], ["Nb", "4a", 0, 0, 0], ["O", "4c", 0.4852, 0.25, 0.5707], ["O", "8d", 0.2117, 0.5363, 0.7107]]}}, "measured": ["Measured on NaNbO3 (Pbcm): spontaneous polarisation 11.7 μC/cm².", "Measured on NaNbO3 (phase not stated): spontaneous polarisation 12 μC/cm² (73 K, at the Curie temperature)."], "structure": {"cell": {"a": 7.735, "b": 5.51, "c": 5.579}, "sites": [["Na", "2a", 0, 0.2392, 0], ["Na", "2b", 0.5, 0.2405, 0.0354], ["Nb", "4c", 0.2506, 0.2564, 0.5156], ["O", "2a", 0, 0.1854, 0.4886], ["O", "2b", 0.5, 0.3172, 0.4646], ["O", "4c", 0.2174, 0.4591, 0.1947], ["O", "4c", 0.2847, 0.0417, 0.7726]], "relaxed_in": "r²SCAN", "starting_structure": "a calculated one from the Materials Project"}, "ground_state": {"method": "r²SCAN", "program": "dft", "energy_above_hull_meV_per_atom": 0, "magnetic_order": "none"}, "notes_on_the_results": {"notes": ["The path has a gap at every point that was calculated.", "The search went on to far references, which take a large shear, or a shift of over 1.2 Å for some atom or 0.56 Å as a root mean square. Their paths' values are printed only for comparison, since a real crystal may well not switch by so long a route.", "A far one, in space group C222_1, lies 144 meV per atom above the crystal. Its unrelaxed path's barrier is 478 meV per atom, and it carries 28.7 μC/cm²."]}, "run_times": {"this_property": ["r²SCAN relaxation, 2 runs (20 atoms): 14 s (32 k-points, 2 steps) and 17 s (36 k-points, 6 steps) on 4 vCPUs (AMD EPYC).", "r²SCAN relaxation (20 atoms, 48 k-points, 15 steps): 19 s on 16 vCPUs (AMD EPYC).", "r²SCAN single point, 2 runs (20 atoms): 18 s (180 k-points) and 24 s (144 k-points) on 4 vCPUs (AMD EPYC).", "r²SCAN single point with band energies, 2 runs (20 atoms): 9 s (36 k-points, bands at 71 k-points) and 10 s (32 k-points, bands at 65 k-points) on 16 vCPUs (AMD EPYC).", "r²SCAN single point with band energies, 3 runs (20 atoms): from 14 s (36 k-points, bands at 29 k-points) to 18 s (32 k-points, bands at 15 k-points) on 4 vCPUs (AMD EPYC), summing to 46 s.", "r²SCAN single point with Berry-phase polarisation, 8 runs (20 atoms): from 18 s (100 k-points) to 24 s (5×5×5 k-mesh) on 4 vCPUs (AMD EPYC), summing to 2.9 min.", "r²SCAN single point with Berry-phase polarisation, 9 runs (20 atoms, 5×5×5 k-mesh): 7 to 13 s each on 16 vCPUs (AMD EPYC), summing to 91 s.", "The learned potential PET-OMat, screening of polarisation-switching paths (20 atoms, 3 paths): 27 s on 4 vCPUs (AMD EPYC).", "Together these used 56 vCPU-minutes."]}}